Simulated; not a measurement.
{"formula": "Li3VSe2S2", "space_group": "Cmm2", "property": "band gap", "method": {"name": "HSE06, without phonons or spin–orbit coupling, but for the values that name the coupling", "program": "dft", "known_error": "We have no test on such crystals, and in our tests on other compounds of early transition metals HSE06 was usually wider than the measured gap, mostly an edge of absorption, by 0.4 to 1.0 eV."}, "notes": ["Coordinates of k are in the reciprocal axes of the conventional cell."], "values": {"band_gap_eV": 2.63, "gap_type": "indirect", "valence_top_at": "zone-boundary point k = (0, 1, 0.5)", "conduction_bottom_at": "Γ", "least_direct_gap_eV": 2.93, "least_direct_gap_at": "zone-boundary point k = (0, 1, 0)", "band_gap_with_spin_orbit_eV": 2.59}, "structure": {"cell": {"a": 8.171, "b": 8.722, "c": 5.976}, "sites": [["Li", "2a", 0, 0, 0], ["Li", "4c", 0.25, 0.25, 0.4859], ["V", "2a", 0, 0, 0.4919], ["Se", "4d", 0.229, 0, 0.7103], ["S", "4e", 0, 0.2003, 0.2827]], "relaxed_in": "r²SCAN+rVV10", "starting_structure": "a calculated one from the Open Quantum Materials Database"}, "ground_state": {"method": "r²SCAN+rVV10", "program": "dft", "energy_above_hull_meV_per_atom": 75, "band_gap_eV": 1.86, "magnetic_order": "none"}, "notes_on_the_results": {"notes": ["The gap with spin–orbit coupling is HSE06's, less the 0.04 eV that the coupling takes from the gap in r²SCAN on this structure."]}, "run_times": {"this_property": ["HSE06 single point with band energies (8 atoms, 48 k-points, bands at 3 k-points): 14 s on 16 vCPUs (Intel Xeon).", "r²SCAN single point, 2 runs (8 atoms): 8 s (48 k-points) and 15 s (200 k-points) on 4 vCPUs (AMD EPYC).", "r²SCAN single point with band energies, 2 runs (8 atoms, 48 k-points): 6 s (bands at 21 k-points) and 14 s (bands at 77 k-points) on 4 vCPUs (AMD EPYC).", "r²SCAN+SOC single point with band energies (8 atoms, 48 k-points, with a search for the band edges over many further k-points): 42 s on 16 vCPUs (Intel Xeon).", "Together these used 18 vCPU-minutes.", "Of these, the runs added for a study of the band edges with spin–orbit coupling (methods run: r²SCAN, r²SCAN+SOC) used 14 vCPU-minutes.", "A calculation may also rest on runs that weren't added for it."]}}